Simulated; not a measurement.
{"formula": "Sr2CaPd3Bi4", "space_group": "P-4m2", "property": "electric field gradients and quadrupole couplings", "method": {"name": "r²SCAN+rVV10", "program": "our DFT code", "known_error": "In our tests on 74 crystals, 83 quadrupole couplings of various elements lay typically 10% from the measured ones, and within 25% four times in five, though small ones can be far off."}, "notes": ["The gradients are for atoms at rest. Vzz is the tensor's principal value of largest size. A coupling is the size of eQVzz/h, for the isotope's tabulated quadrupole moment Q (Stone, IAEA, INDC(NDS)-0833, 2021, and for Bi arXiv:2503.19488). A site's number counts its element's sites in the structure's order. The gradients are calculated with harder PAW data than usual, which can change the gradients at elements other than Bi by about a tenth.", "Spin–orbit coupling is left out, which can move the gradients at and beside Bi. In our tests it moved some heavy elements' by next to nothing, and Bi's in Bi₂Se₃ by over half."], "caution": "Some of these results are doubtful; see the notes after them.", "values": {"sites": {"Sr": {"Vzz_1e21_V_per_m2": 2.91, "asymmetry": 0.22, "isotope": "87Sr", "quadrupole_coupling_size_MHz": 21.4, "highest_NQR_line_MHz": 3.56}, "Ca": {"Vzz_1e21_V_per_m2": -0.22, "asymmetry": 0.0, "isotope": "43Ca", "quadrupole_coupling_size_MHz": 0.215, "highest_NQR_line_MHz": 0.046}, "Pd1": {"Vzz_1e21_V_per_m2": -1.39, "asymmetry": 0.0, "isotope": "105Pd", "quadrupole_coupling_size_MHz": 22.2, "highest_NQR_line_MHz": 6.67}, "Pd2": {"Vzz_1e21_V_per_m2": -5.1, "asymmetry": 0.23, "isotope": "105Pd", "quadrupole_coupling_size_MHz": 81.4, "highest_NQR_line_MHz": 24.2}, "Bi1": {"Vzz_1e21_V_per_m2": -39.0, "asymmetry": 0.0, "Vzz_axis": "along c", "isotope": "209Bi", "quadrupole_coupling_size_MHz": 398, "highest_NQR_line_MHz": 66.3}, "Bi2": {"Vzz_1e21_V_per_m2": -52.3, "asymmetry": 0.0, "Vzz_axis": "along c", "isotope": "209Bi", "quadrupole_coupling_size_MHz": 534, "highest_NQR_line_MHz": 89.0}, "Bi3": {"Vzz_1e21_V_per_m2": -47.2, "asymmetry": 0.88, "Vzz_axis": "at right angles to c", "isotope": "209Bi", "quadrupole_coupling_size_MHz": 481, "highest_NQR_line_MHz": 75.0}}}, "structure": {"cell": {"a": 4.677, "c": 12.395}, "sites": [["Sr", "2g", 0, 0.5, 0.2638], ["Ca", "1a", 0, 0, 0], ["Pd", "1b", 0.5, 0.5, 0], ["Pd", "2g", 0, 0.5, 0.6256], ["Bi", "1c", 0.5, 0.5, 0.5], ["Bi", "1d", 0, 0, 0.5], ["Bi", "2g", 0, 0.5, 0.845]], "relaxed_in": "r²SCAN+rVV10", "starting_structure": "a calculated one from the Alexandria database"}, "ground_state": {"method": "r²SCAN+rVV10", "program": "our DFT code", "energy_above_hull_meV_per_atom": 76, "magnetic_order": "none"}, "notes_on_the_results": {"notes": ["By Löwdin's projections, Bi1's p orbital along the axis of Vzz holds 1.26 electrons, and the two across it 1.02 each on average; Bi2's p orbital along the axis of Vzz holds 1.28 electrons, and the two across it 0.99 each on average; Bi3's p orbital along the axis of Vzz holds 1.39 electrons, and the two across it 1.22 each on average. These counts move charge from anions to cations, so they compare only between sites with like neighbours, and to about 0.03 electron. In our tests such counts followed large changes of a gradient, but not always those of about 10%.", "The gradient at Pd1 and Pd2 is what is left of large parts that cancel. In our repeats of gradients over 0.3 × 10²¹ V/m² that passed our other checks, our DFT code's and VASP's sizes differed by over a quarter at 3 of 36 sites of Pd and 12 of 55 of Pt.", "At Sr, Ca, Pd1 and Pd2, a coarser mesh of k-points may change the gradient by up to a quarter, or by 0.04 × 10²¹ V/m² where it is small.", "Where the asymmetry is near 1, Vzz's sign and axis say little."]}, "run_times": {"this_property": ["Our DFT code, r²SCAN+rVV10 single point with electric field gradients, 2 runs (10 atoms, 800 eV cutoff): 73 s (726 k-points) and 2.0 min (1,568 k-points) on 16 vCPUs (AMD EPYC).", "Our DFT code, r²SCAN+rVV10 single point (10 atoms, 324 k-points): 63 s on 4 vCPUs (AMD EPYC).", "Together these used 55 vCPU-minutes."]}}